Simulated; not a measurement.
{"material": "amorphous SiO₂/largely crystalline HfO₂ with an oxide layer of 75% Y and 25% P", "family": "dipole layers between amorphous silica and largely crystalline hafnia", "design": {"dopant": "P", "codopant": "Y", "share": 75}, "added_cations_1e14_per_cm2": {"P": 1.81, "Y": 5.44}, "method": "Learned potentials made this structure. NEP89 quenched the two films, and PET-MAD relaxed them, and then, with every mass set to 25 u, melted the middle of the stack at 5000 K, held it at 3200 K for 4.5 ps, cooled it to 1400 K in 9 ps and then to 100 K, and relaxed it. r²SCAN at 500 eV (PAW, Γ point, dipole correction) then relaxed it for up to 12 steps, towards 0.12 eV/Å. Atoms tagged 0 stayed where the potentials put them, and those tagged 2 moved as one body. The undoped stacks' and crystalline oxides' values were calculated beforehand in the DFT code, with the same PAW files. A threshold shift is the vacuum step of a blank, which is the same stack with a layer of HfO₂, less this stack's. In trials with P alone, no chain of bonds joined the silica to the hafnia in 3 of 16 cells. The shift of such a cell is that of two separate faces with the oxide between them, and not of a bonded gate stack.", "check_against_measurements": "This method missed its check: for six elements, differences between mean shifts were 0.32 V off, where 0.25 was allowed and predicting no change gives 0.44. That supports a large change's direction, and not its size. The other quantities are unchecked. No measured shift was compared for P. Measured with Y alone, in other stacks: −0.14 V for 0.1 nm of its oxide, and −0.22 V for 0.7 nm (Zheng et al., IEEE Transactions on Electron Devices, 2022).", "limits": "There is no silicon channel, gate metal or fixed charge, and the layer was put at the interface by hand. The potentials have no explicit long-range electrostatics. PET-MAD's energies favour large dipoles more than r²SCAN's do, so it probably exaggerates differences between layers. The slab's free faces can set its gap. The melt's height is fixed by an assumed volume for each oxide, which the added thickness mostly repeats.", "note": "This is one small glass. Its step scatters from glass to glass by 0.6 to 1.2 V, depending on the layer, so only the mean of many is a prediction. A state's shares are as the DFT code divides it among the atoms, and another division would give other shares.", "zero_of_the_shifts": "The blank only adds HfO₂ to HfO₂, which should shift nothing, yet its vacuum step lies 0.26 ± 0.05 V from that of the stack with no layer, for an unknown cause. So the zero of these shifts is unsure by about that much, and those from the blank were mostly more negative than the measured ones.", "threshold_shift_of_all_cells_V": {"mean": -0.339, "standard_error": 0.076, "cells": 128, "mean_from_the_stack_with_no_layer": -0.074}, "r2SCAN": {"vacuum_step_hafnia_less_silica_eV": -3.184, "slab_gap_eV": 3.147, "highest_filled_state_shares": {"O": 0.96, "Si": 0.03, "Hf": 0.0, "Y": 0.01, "P": 0.0}, "lowest_empty_state_shares": {"O": 0.48, "Si": 0.0, "Hf": 0.52, "Y": 0.0, "P": 0.0}, "threshold_shift_V": 2.094, "largest_force_left_eV_per_angstrom": 0.069, "dopants": {"P": {"effective_coordination_number": 3.96, "oxygen_bond_angstrom": 1.542, "share_of_its_oxygens_on_Si": 0.12, "share_of_its_oxygens_on_Hf": 0.75}, "Y": {"effective_coordination_number": 4.95, "oxygen_bond_angstrom": 2.234, "share_of_its_oxygens_on_Si": 0.62, "share_of_its_oxygens_on_Hf": 0.33}}, "Si_O_Si_bridges": 40, "oxygens_on_one_Si": 16, "O_O_bonds": 0}, "structure_from_the_learned_potentials": {"cell_angstrom": [10.5, 10.5, 30.0], "elements": "O O O Si O O Si Si O O O O O O Si O O Si Si O O O Si O O Si Si Si Si O O O Si Si O O O O O O O O O Si O Si O O O O O O Si Si Si O Si O Si O Si O O Si O Si Si O O O O O O O Hf Hf O O O Hf O O O Hf O Hf Hf O O O O Hf O Hf O O Hf O Hf O Hf O O Hf O Hf O O O O O O Hf O O O O Hf Hf Hf O O O O O Hf O Hf O O O Hf Hf Hf O O Hf O Hf O O O O O O Y Y O P Y P O O O O O Y O O O O O O Y Y O", "tags": "0101010001001100011110011111000000101000011100110011001110000000111100112121111221111222211111112111122221221222211122112221111212112112212211211111111111111111111111", "positions_angstrom": [[1.491, 1.993, 8.973], [2.081, 3.815, 10.561], [9.067, 2.102, 5.467], [1.689, 2.913, 17.052], [9.126, 8.83, 7.624], [1.044, 6.955, 12.164], [10.117, 4.784, 8.348], [3.852, 3.66, 6.636], [1.049, 8.034, 7.691], [1.99, 0.188, 10.86], [8.272, 7.332, 5.624], [5.706, 0.946, 8.194], [7.218, 2.19, 9.897], [0.119, 10.22, 9.111], [5.2, 6.271, 7.25], [8.322, 10.027, 5.429], [3.523, 3.583, 8.196], [0.865, 0.872, 9.964], [0.486, 3.566, 11.006], [0.408, 4.019, 12.518], [5.335, 8.4, 10.26], [2.605, 4.09, 5.723], [10.39, 8.672, 8.627], [3.832, 1.913, 10.028], [10.289, 9.303, 12.216], [6.965, 2.733, 11.415], [6.241, 9.498, 11.041], [0.532, 0.52, 15.637], [1.323, 4.971, 6.098], [8.034, 4.657, 5.82], [4.728, 7.453, 6.244], [4.507, 6.543, 8.698], [7.152, 0.854, 8.945], [3.943, 8.838, 6.54], [10.155, 4.524, 9.935], [4.949, 4.838, 6.546], [7.148, 4.276, 11.733], [9.481, 3.463, 7.644], [6.614, 1.457, 5.748], [8.233, 0.871, 7.726], [0.058, 4.29, 5.358], [7.274, 10.063, 9.89], [3.45, 1.342, 12.912], [4.051, 7.931, 9.391], [1.112, 4.947, 7.726], [1.286, 8.006, 6.079], [0.044, 0.782, 14.139], [5.29, 2.677, 11.886], [4.82, 10.1, 6.113], [6.773, 6.34, 7.511], [10.497, 1.962, 10.899], [10.181, 7.788, 9.971], [9.26, 3.594, 6.027], [5.319, 1.043, 6.603], [2.739, 2.9, 9.398], [2.892, 7.554, 10.444], [4.208, 1.44, 11.486], [9.29, 6.03, 7.709], [9.034, 8.709, 6.0], [0.013, 8.662, 5.35], [8.076, 6.075, 6.627], [2.578, 8.879, 5.69], [1.52, 6.485, 5.601], [8.101, 0.973, 6.103], [5.178, 0.163, 11.46], [2.689, 7.295, 12.047], [10.208, 7.8, 11.607], [2.984, 8.601, 12.898], [3.565, 8.89, 8.119], [4.25, 2.17, 6.207], [1.395, 9.592, 15.377], [6.458, 6.294, 13.977], [6.812, 5.459, 23.943], [9.104, 3.373, 20.0], [4.1, 5.696, 24.043], [0.842, 7.154, 18.943], [8.437, 8.573, 15.056], [8.671, 0.774, 19.099], [8.995, 7.012, 12.287], [4.217, 1.793, 24.082], [8.124, 0.344, 24.085], [7.053, 9.14, 12.358], [2.371, 4.012, 20.803], [9.011, 9.184, 20.12], [4.168, 9.945, 18.721], [6.882, 7.386, 23.257], [1.318, 3.652, 22.474], [5.179, 7.409, 24.476], [10.398, 3.576, 24.062], [3.37, 9.725, 21.834], [5.282, 3.579, 14.669], [4.87, 9.945, 16.934], [7.061, 8.905, 19.838], [7.21, 2.076, 19.925], [8.23, 1.403, 21.715], [6.866, 9.904, 17.104], [9.475, 9.166, 23.878], [2.282, 5.892, 18.476], [3.335, 5.501, 20.003], [6.518, 2.121, 18.078], [5.107, 9.295, 20.292], [7.941, 8.144, 24.65], [8.227, 6.269, 22.112], [9.09, 5.196, 23.637], [5.608, 2.042, 22.65], [10.311, 1.721, 19.817], [2.631, 2.202, 23.001], [4.811, 5.483, 22.228], [5.968, 0.606, 20.64], [2.246, 5.108, 23.48], [2.895, 0.085, 24.242], [8.4, 9.1, 22.168], [6.302, 3.964, 22.495], [8.559, 3.171, 16.692], [2.063, 6.896, 20.81], [9.831, 0.364, 16.679], [10.174, 6.856, 24.123], [4.09, 9.023, 23.712], [8.269, 6.781, 14.099], [9.549, 4.814, 16.585], [4.548, 3.743, 24.557], [5.408, 0.104, 24.203], [7.935, 3.383, 23.541], [4.769, 1.148, 16.046], [9.969, 7.357, 20.515], [8.94, 5.438, 20.287], [0.295, 10.348, 20.546], [9.302, 1.888, 23.42], [8.158, 6.292, 16.446], [0.123, 0.438, 24.03], [9.716, 5.45, 14.673], [7.987, 8.185, 16.982], [6.744, 0.203, 22.577], [8.027, 1.228, 16.817], [6.732, 3.902, 20.637], [2.794, 7.436, 23.938], [1.604, 0.306, 22.509], [9.49, 8.414, 18.266], [1.21, 6.913, 22.731], [5.715, 8.857, 22.309], [0.317, 1.967, 21.872], [10.396, 5.124, 21.962], [0.752, 8.882, 22.846], [7.451, 0.952, 15.002], [1.662, 1.57, 16.11], [5.119, 3.35, 16.816], [1.76, 10.326, 12.911], [7.306, 6.176, 19.298], [5.893, 6.491, 18.778], [8.591, 10.407, 13.304], [2.094, 8.356, 16.083], [1.639, 8.418, 17.553], [7.502, 1.651, 12.495], [10.04, 5.62, 18.528], [5.113, 5.184, 18.504], [1.689, 7.094, 15.388], [5.367, 4.922, 12.883], [3.603, 8.669, 16.01], [6.003, 7.463, 17.602], [3.303, 5.924, 12.697], [4.953, 7.146, 19.874], [0.848, 2.478, 18.388], [3.171, 3.305, 17.452], [1.255, 5.306, 13.911], [5.592, 1.577, 13.971], [0.956, 4.108, 16.188]]}, "structure_after_r2SCAN": {"cell_angstrom": [10.5, 10.5, 30.0], "elements": "O O O Si O O Si Si O O O O O O Si O O Si Si O O O Si O O Si Si Si Si O O O Si Si O O O O O O O O O Si O Si O O O O O O Si Si Si O Si O Si O Si O O Si O Si Si O O O O O O O Hf Hf O O O Hf O O O Hf O Hf Hf O O O O Hf O Hf O O Hf O Hf O Hf O O Hf O Hf O O O O O O Hf O O O O Hf Hf Hf O O O O O Hf O Hf O O O Hf Hf Hf O O Hf O Hf O O O O O O Y Y O P Y P O O O O O Y O O O O O O Y Y O", "tags": "0101010001001100011110011111000000101000011100110011001110000000111100112121111221111222211111112111122221221222211122112221111212112112212211211111111111111111111111", "positions_angstrom": [[1.491, 1.993, 8.973], [2.082, 3.809, 10.558], [9.067, 2.102, 5.467], [1.688, 2.895, 17.008], [9.126, 8.83, 7.624], [1.051, 6.958, 12.17], [10.117, 4.784, 8.348], [3.852, 3.66, 6.636], [1.049, 8.034, 7.691], [2.006, 0.19, 10.842], [8.272, 7.332, 5.624], [5.706, 0.946, 8.194], [7.237, 2.213, 9.863], [0.11, 10.218, 9.122], [5.2, 6.271, 7.25], [8.322, 10.027, 5.429], [3.523, 3.583, 8.196], [0.867, 0.869, 9.955], [0.484, 3.56, 10.991], [0.419, 3.995, 12.512], [5.321, 8.423, 10.264], [2.605, 4.09, 5.723], [10.39, 8.672, 8.627], [3.835, 1.916, 10.006], [10.32, 9.311, 12.199], [6.999, 2.777, 11.366], [6.228, 9.513, 11.046], [0.518, 0.502, 15.621], [1.323, 4.971, 6.098], [8.034, 4.657, 5.82], [4.728, 7.453, 6.244], [4.507, 6.543, 8.698], [7.152, 0.854, 8.945], [3.943, 8.838, 6.54], [10.15, 4.519, 9.94], [4.949, 4.838, 6.546], [7.17, 4.319, 11.694], [9.481, 3.463, 7.644], [6.614, 1.457, 5.748], [8.233, 0.871, 7.726], [0.058, 4.29, 5.358], [7.276, 10.081, 9.915], [3.452, 1.403, 12.883], [4.047, 7.933, 9.38], [1.112, 4.947, 7.726], [1.286, 8.006, 6.079], [0.055, 0.807, 14.126], [5.324, 2.703, 11.837], [4.82, 10.1, 6.113], [6.773, 6.34, 7.511], [10.502, 1.95, 10.9], [10.198, 7.781, 9.969], [9.26, 3.594, 6.027], [5.319, 1.043, 6.603], [2.735, 2.901, 9.385], [2.898, 7.549, 10.446], [4.219, 1.476, 11.462], [9.29, 6.03, 7.709], [9.034, 8.709, 6.0], [0.013, 8.662, 5.35], [8.076, 6.075, 6.627], [2.578, 8.879, 5.69], [1.52, 6.485, 5.601], [8.101, 0.973, 6.103], [5.179, 0.188, 11.477], [2.692, 7.305, 12.045], [10.225, 7.804, 11.596], [2.983, 8.61, 12.9], [3.565, 8.89, 8.119], [4.25, 2.17, 6.207], [1.319, 9.549, 15.338], [6.467, 6.295, 13.983], [6.653, 5.573, 23.856], [8.983, 3.446, 19.922], [3.941, 5.81, 23.956], [0.748, 7.234, 18.917], [8.466, 8.579, 15.011], [8.577, 0.845, 19.052], [8.991, 7.041, 12.267], [4.057, 1.907, 23.996], [7.965, 0.458, 23.998], [7.03, 9.173, 12.379], [2.232, 4.114, 20.735], [8.901, 9.278, 20.054], [4.162, 10.061, 18.572], [6.722, 7.5, 23.17], [1.159, 3.766, 22.387], [5.019, 7.523, 24.389], [10.238, 3.69, 23.975], [3.211, 9.846, 21.755], [5.307, 3.584, 14.593], [4.88, 9.932, 16.803], [6.949, 9.015, 19.766], [7.106, 2.17, 19.832], [8.08, 1.51, 21.645], [6.871, 9.932, 17.026], [9.315, 9.28, 23.791], [2.153, 5.938, 18.408], [3.23, 5.565, 19.906], [6.502, 2.21, 17.969], [4.998, 9.401, 20.184], [7.781, 8.258, 24.563], [8.068, 6.383, 22.025], [8.931, 5.31, 23.55], [5.448, 2.156, 22.563], [10.211, 1.812, 19.726], [2.471, 2.316, 22.914], [4.651, 5.597, 22.141], [5.839, 0.72, 20.555], [2.087, 5.222, 23.393], [2.736, 0.199, 24.155], [8.24, 9.214, 22.081], [6.143, 4.078, 22.408], [8.593, 3.189, 16.621], [1.978, 6.981, 20.745], [9.82, 0.384, 16.676], [10.014, 6.97, 24.036], [3.93, 9.137, 23.625], [8.286, 6.773, 14.073], [9.571, 4.826, 16.532], [4.388, 3.857, 24.47], [5.249, 0.218, 24.116], [7.776, 3.497, 23.454], [4.79, 1.139, 15.937], [9.869, 7.45, 20.498], [8.813, 5.524, 20.202], [0.186, 10.454, 20.502], [9.142, 2.002, 23.332], [8.165, 6.3, 16.41], [-0.037, 0.552, 23.943], [9.736, 5.446, 14.638], [7.973, 8.202, 16.898], [6.585, 0.317, 22.49], [8.017, 1.258, 16.744], [6.603, 3.99, 20.561], [2.634, 7.55, 23.851], [1.444, 0.42, 22.422], [9.425, 8.469, 18.239], [1.05, 7.027, 22.644], [5.555, 8.971, 22.222], [0.157, 2.084, 21.788], [10.23, 5.221, 21.88], [0.592, 8.996, 22.759], [7.492, 0.962, 14.932], [1.676, 1.515, 16.125], [5.08, 3.37, 16.708], [1.78, 10.357, 12.884], [7.19, 6.278, 19.216], [5.784, 6.584, 18.671], [8.624, 10.44, 13.222], [2.044, 8.346, 16.065], [1.593, 8.462, 17.538], [7.54, 1.694, 12.443], [9.962, 5.683, 18.505], [5.007, 5.276, 18.408], [1.644, 7.057, 15.418], [5.388, 4.958, 12.837], [3.546, 8.662, 15.97], [5.929, 7.528, 17.478], [3.306, 5.934, 12.702], [4.842, 7.26, 19.748], [0.805, 2.543, 18.34], [3.161, 3.292, 17.442], [1.282, 5.276, 13.875], [5.645, 1.582, 13.884], [0.972, 4.083, 16.13]]}, "run_times": ["melt and quench of 2 cells with the learned potential PET-MAD, 64 runs (166 atoms): 2,109 to 5,119 s each on 4 vCPUs (AMD EPYC, Intel Xeon).", "r²SCAN relaxation, 128 runs (166 atoms): 110 to 1,414 s each on 16 vCPUs (AMD EPYC, Intel Xeon).", "HSE06 single point, 4 runs (166 atoms): 738 to 1,141 s each on 16 vCPUs (Intel Xeon)."]}